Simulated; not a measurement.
{"formula": "GaPoBr", "space_group": "P2_1/c", "property": "point defect", "of": {"defect": "Sn on Ga's site"}, "method": {"name": "r²SCAN+rVV10 supercell at one k-point, searched from several starting structures in PBEsol, corrected for its size, and set against HSE06's band edges", "program": "VASP 6.6.1, with our DFT code for the band edges and the permittivity, and pydefect 0.10.1 for the correction", "known_error": "Twenty donors' levels were 0.15 eV from measured ones on average, but the seven deeper than 0.1 eV were 0.4 off and the worst 1.4; formation energies were 0.5 eV off for Schottky and Frenkel pairs, nearly all in halides, and a like calculation of neutral oxygen vacancies was 0.8 eV off."}, "notes": ["Charges from +1 to −1 were calculated, in a supercell of 48 atoms whose images lie 11.0 Å apart. There, at one mean-value k-point, away from Γ, VASP relaxed eleven defect structures with PBEsol, and then, with r²SCAN+rVV10, the best at each charge that the defect held. A relaxation stops, often at its first step in the second functional, once it is predicted to gain under 4 meV more in the first or 8 meV in the second, and that gain is counted. One that runs out of steps may have up to 50 meV left. The size correction (after Kumagai and Oba) uses a static permittivity of 6.0 to 12.3 by axis.", "Only the nearest neighbours are listed, so longer bonds may be left out.", "The remaining notes are on the crystal's structure and ground state.", "Nearly all the compounds of Po from which the hull is built are copies of like elements' compounds, so a missing competing phase is likelier than usual.", "Without spin–orbit coupling, the gap in r²SCAN+rVV10 of a compound of Pb, Bi or Po can be far wider than the real one, as it is in PbTe and Bi₂Te₃.", "With spin–orbit coupling a gap in r²SCAN+rVV10 is usually too narrow, so it needn't be nearer the real one than the gap without."], "caution": "The crystal's structure or ground state is in some doubt; see the notes after the results.", "values": {"host_band_gap_eV": 2.19, "stable_charges": [1, 0, -1], "transition_levels": [{"charges": "+1/0", "above_valence_band_eV": 1.18, "below_conduction_band_eV": 1.01}, {"charges": "0/-1", "above_valence_band_eV": 1.48, "below_conduction_band_eV": 0.72}], "formation_energy_with_fermi_level_at_valence_band_top_eV": {"+1": -0.46, "0": 0.72, "-1": 2.2}, "formation_energy_with_fermi_level_in_mid_gap_eV": 0.64, "growth_for_these_energies": {"favours_the_defect": "most", "chemical_potentials_from_elements_at_0_K_eV": {"Sn": -0.29, "Ga": -0.59}, "in_equilibrium_with": ["elemental Po", "solid Ga₃Po₃Br (structure by analogy)", "solid SnBr₂ from the Materials Project"]}, "unpaired_electrons": {"+1": 0, "0": 1, "-1": 0}, "capture_of_a_carrier": {"charge_before": 0, "captures": "hole", "zero_phonon_line_eV": 1.18, "relaxation_energy_eV": 0.49, "mean_phonon_energy_meV": 11, "huang_rhys_factor": 44.4, "classical_barrier_to_nonradiative_capture_eV": 0.24, "emission_peak_if_radiative_eV": 0.69, "emission_width_at_300_K_eV": 0.38}}, "structure": {"cell": {"a": 7.424, "b": 7.317, "c": 8.154, "beta": 117.71}, "sites": [["Ga", "4e", 0.0341, 0.1999, 0.3983], ["Po", "4e", 0.2063, 0.6379, 0.9322], ["Br", "4e", 0.3195, 0.1153, 0.0833]], "relaxed_in": "r²SCAN+rVV10", "starting_structure": "a guess, made by putting other elements into another crystal's structure, with its cell estimated from like compounds, by learned potentials and a fit to DFT's volumes"}, "ground_state": {"method": "r²SCAN+rVV10", "program": "our DFT code", "energy_above_hull_meV_per_atom": 20, "magnetic_order": "none"}, "notes_on_the_results": {"notes": ["Aligned by the mean electrostatic potential, HSE06's valence-band top lies 0.22 eV below r²SCAN+rVV10's, and its conduction-band bottom 0.18 eV above r²SCAN+rVV10's, whose gap is 1.79 eV with the supercell's settings. These values leave out spin–orbit coupling, which narrows the ground state's gap by 0.56 eV. Unless it is said below, a deep level stays put while those edges move, so its depth changes by that edge's shift.", "At a charge of +1, it has 1 Br at 2.52 Å and 3 Po at 2.87 to 2.90 Å, where Ga had 1 Br at 2.37 Å and 3 Po at 2.72 to 2.76 Å. At a charge of 0, with one unpaired electron and 71% of the atoms' spin on two Po and one Sn, it has 1 Br at 2.61 Å and 3 Po at 3.04 Å, where Ga had 1 Br at 2.37 Å and 3 Po at 2.72 to 2.76 Å, and lies 0.4 Å off the site. At a charge of −1, it has 2 Br at 2.70 to 3.24 Å and 3 Po at 3.16 to 3.21 Å, where Ga had 1 Br at 2.37 Å and 3 Po at 2.72 to 2.76 Å, and lies 0.6 Å off the site, and one Po atom has moved 0.7 Å away from the defect's site.", "At a charge of 0 the defect can capture a hole from the valence-band top, which frees 1.18 eV. The atoms then move, by 10.9 amu^½ Å in mass-weighted distance, and give 0.49 eV to phonons, so the emission peaks at 0.69 eV. Of that relaxation, 0.08 eV is the correction for the cell's size, mostly for the ions' polarisation beyond it. The motion and its forces are only those within the cell. By the forces that set off that motion, the phonons' mean energy is 11 meV, and so the Huang–Rhys factor is 44. That makes the band 0.17 eV wide at half its height in the cold, and 0.38 eV at 300 K. The two states' parabolas cross 0.24 eV up, which is the classical barrier to capture without light. Any error in HSE06's gap passes into these energies. Stiff modes rule the phonons' mean energy, so the Huang–Rhys factor is a lower bound. In our tests in GaN, this method's emission peaks were 0.15 to 0.9 eV too low.", "Br₂ is taken as no richer than at 1000 K and 1 bar, and all else is at 0 K. With the Fermi level less than 0.46 eV above the valence-band top its energy is below zero, so it would form until it had pushed the Fermi level back.", "The remaining notes are on the crystal's structure and ground state.", "The crystal lies 20 meV per atom above another structure of this formula, one built by analogy with a form of GaTeCl, in space group Pnnm."]}, "run_times": {"this_property": ["Our DFT code, r²SCAN single point (12 atoms, 30 k-points): 18 s on 4 vCPUs (Intel Xeon).", "Our DFT code, r²SCAN single point (12 atoms, 5×5×5 k-mesh): 14 s on 16 vCPUs (Intel Xeon).", "Our DFT code, r²SCAN single point with band energies (12 atoms, 30 k-points, bands at 85 k-points): 25 s on 16 vCPUs (Intel Xeon).", "Our DFT code, r²SCAN single point with band energies, 3 runs (12 atoms): from 23 s (30 k-points, bands at 10 k-points) to 44 s (48 k-points, bands at 4 k-points) on 4 vCPUs (Intel Xeon), summing to 1.7 min.", "Our DFT code, HSE06 single point with band energies (12 atoms, 30 k-points, bands at 2 k-points): 3.3 min on 16 vCPUs (Intel Xeon).", "Our DFT code, r²SCAN DFPT Γ-point phonons, permittivity and Born charges with their ground state (12 atoms, 36 k-points, 360-point k-mesh for the field's response in a reduced basis): 26 min on 16 vCPUs (Intel Xeon).", "pydefect, finite-size charge corrections, 12 runs: 2 to 3 s each on 4 vCPUs, summing to 30 s.", "Its runs, timed or not, include those on the perfect crystal, and any on an element, but not those behind its hull of competing phases."]}}